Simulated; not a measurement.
{"formula": "CaPd2", "space_group": "Fd-3m", "property": "core-level shift in X-ray photoemission", "of": {"line": "Pd 3d", "reference": "palladium, in space group 225"}, "method": {"name": "r²SCAN without spin–orbit coupling, with a core electron lifted to the Fermi level on one atom in a supercell of 48 atoms, and the valence electrons relaxed (ΔSCF). Our own script subtracts the reference crystal's result", "program": "VASP 6.6.1", "known_error": "In our tests on 43 lines of metals it missed the measured shifts by 0.3 eV on average, and Pd's and Pt's in intermetallics were about 0.6 too high."}, "notes": ["A positive shift is a higher binding energy than the reference's. The initial-state part is from the level's depth in the ground state, and the screening part is positive where the hole is screened less well than in the reference. Satellites, vibrations and surfaces are left out.", "The level's depth is from the crystal's own cell, and the screening part from two runs of the supercell with the same settings, with the hole and without. There the hole's atom is a species of its own, and the others may have softer PAW files.", "The reference was calculated at its measured structure."], "caution": "The crystal's structure or ground state is in some doubt; see the notes after the results.", "structure": {"origin_choice": 2, "cell": {"a": 7.669}, "sites": [["Ca", "8a", 0.125, 0.125, 0.125], ["Pd", "16d", 0.5, 0.5, 0.5]], "relaxed_in": "r²SCAN", "starting_structure": "a calculated one from the Materials Project"}, "values": {"binding_energy_from_the_fermi_level_eV": 335.85, "binding_energy_shift_eV": 0.77, "initial_state_part_eV": 0.24, "screening_part_eV": 0.53, "counted_from": "the Fermi level", "reference_counted_from": "the Fermi level"}, "ground_state": {"method": "r²SCAN", "program": "our DFT code", "energy_above_hull_meV_per_atom": 0, "magnetic_order": "none"}, "notes_on_the_results": {"notes": ["The remaining notes are on the crystal's structure and ground state.", "Learned potentials relaxed some other structures of this formula and put them higher, and DFT didn't calculate them, so one may still be lower."]}, "run_times": {"this_property": ["VASP, r²SCAN ground state with its core levels, 2 runs: 15 s (1 atom, 24×24×24 k-mesh) and 50 s (6 atoms, 9×9×9 k-mesh) on 16 vCPUs.", "VASP, r²SCAN ΔSCF core-level binding energy from a ground state and a core-hole run, 2 runs: 4.9 min (27 atoms, 4×4×4 k-mesh) and 12 min (48 atoms, 3×3×3 k-mesh) on 16 vCPUs (AMD EPYC).", "Together these used 4.7 vCPU-hours.", "Its runs, timed or not, include those on its reference."]}}